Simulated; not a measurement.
{"formula": "CdZn4Se5", "space_group": "R3m", "property": "point defect", "of": {"defect": "Se on Cd's site"}, "method": {"name": "r²SCAN supercell at one k-point, searched from several starting structures in PBEsol, corrected for its size, and set against HSE06's band edges", "program": "VASP 6.6.1, with our DFT code for the band edges and the permittivity, and pydefect 0.10.1 for the correction"}, "notes": ["Charges from +4 to −2 were calculated, in a supercell of 70 atoms whose images lie 10.7 Å apart. There, at one mean-value k-point, away from Γ, VASP relaxed 29 defect structures with PBEsol, and then, with r²SCAN, the best at each charge that the defect held. A relaxation stops, often at its first step in the second functional, once it is predicted to gain under 4 meV more in the first or 8 meV in the second, and that gain is counted. One that runs out of steps may have up to 50 meV left. The size correction (after Kumagai and Oba) uses a static permittivity of 9.6 to 9.8 by axis.", "The remaining notes are on the crystal's structure and ground state.", "The gap in r²SCAN is typically 20 to 30% too narrow, by our tests."], "caution": "Some of these results are doubtful; see the notes after them.", "structure": {"cell": {"a": 4.061, "c": 50.14}, "sites": [["Cd", "3a", 0, 0, 0], ["Zn", "3a", 0, 0, 0.1979], ["Zn", "3a", 0, 0, 0.4018], ["Zn", "3a", 0, 0, 0.5958], ["Zn", "3a", 0, 0, 0.7998], ["Se", "3a", 0, 0, 0.0526], ["Se", "3a", 0, 0, 0.2468], ["Se", "3a", 0, 0, 0.4507], ["Se", "3a", 0, 0, 0.6445], ["Se", "3a", 0, 0, 0.8487]], "relaxed_in": "r²SCAN", "starting_structure": "a calculated one from the Alexandria database"}, "values": {"host_band_gap_eV": 1.91, "stable_charges": [2, 1, 0, -2], "transition_levels": [{"charges": "+2/+1", "above_valence_band_eV": 0.16, "below_conduction_band_eV": 1.74}, {"charges": "+1/0", "above_valence_band_eV": 0.38, "below_conduction_band_eV": 1.53}, {"charges": "0/-2", "above_valence_band_eV": 1.54, "below_conduction_band_eV": 0.36}], "formation_energy_with_fermi_level_at_valence_band_top_eV": {"+2": 0.69, "+1": 0.86, "0": 1.23, "-1": 2.89, "-2": 4.31}, "formation_energy_with_fermi_level_in_mid_gap_eV": 1.23, "growth_for_these_energies": {"favours_the_defect": "most", "chemical_potentials_from_elements_at_0_K_eV": {"Se": 0.0, "Cd": -1.53}, "in_equilibrium_with": ["the phases into which the crystal would decompose, in its place", "elemental Se", "solid CdSe from the Materials Project"]}, "opposite_growth": {"chemical_potentials_from_elements_at_0_K_eV": {"Se": -1.53, "Cd": 0.0}, "in_equilibrium_with": ["the phases into which the crystal would decompose, in its place", "elemental Cd", "solid CdSe from the Materials Project"], "adds_to_formation_energy_eV": 3.06}, "unpaired_electrons": {"+2": 0, "+1": 1, "0": 0, "-2": 0}, "capture_of_a_carrier": {"charge_before": -2, "captures": "hole", "zero_phonon_line_eV": 1.42, "relaxation_energy_eV": 0.4, "mean_phonon_energy_meV": 16, "huang_rhys_factor": 25.9, "classical_barrier_to_nonradiative_capture_eV": 0.64, "emission_peak_if_radiative_eV": 1.02, "emission_width_at_300_K_eV": 0.34}}, "ground_state": {"method": "r²SCAN", "program": "our DFT code", "energy_above_hull_meV_per_atom": 17, "magnetic_order": "none"}, "notes_on_the_results": {"notes": ["Aligned by the mean electrostatic potential, HSE06's valence-band top lies 0.30 eV below r²SCAN's, and its conduction-band bottom 0.22 eV above r²SCAN's, whose gap is 1.39 eV with the supercell's settings. Unless it is said below, a deep level stays put while those edges move, so its depth changes by that edge's shift.", "The level (0/−2) takes more than one electron at once (negative U), and there the charge −1 lies 0.12 eV higher.", "At a charge of +2, it has 4 Se at 2.43 to 2.96 Å, where Cd had 4 Se at 2.59 to 2.64 Å, and lies 0.3 Å off the site. At a charge of +1, with one unpaired electron and 33% of the atoms' spin on one Se, it has 3 Se at 2.46 to 2.52 Å, where Cd had 4 Se at 2.59 to 2.64 Å (of which 1 Se is now 3.30 Å away), and lies 0.7 Å off the site. At a charge of 0, it has 3 Se at 2.51 to 2.54 Å, where Cd had 4 Se at 2.59 to 2.64 Å (of which 1 Se is now 3.56 Å away), and lies 1.1 Å off the site. At a charge of −2, it has 1 Se at 2.35 Å and 1 Zn at 2.43 Å, where Cd had 4 Se at 2.59 to 2.64 Å (of which 3 Se are now 3.07 to 3.56 Å away), and lies 1.6 Å off the site, and one Se atom has moved 1.0 Å away from the defect's site.", "These energies put the crystal 17 meV per atom above its competing phases of other formulas, which is within the functional's error, so it is taken as level with them, which narrows the chemical potentials' range or fixes them.", "At a charge of −2 the defect can capture a hole from the valence-band top, which frees 1.42 eV. The atoms then move, by 6.6 amu^½ Å in mass-weighted distance, and give 0.40 eV to phonons, so the emission peaks at 1.02 eV. Of that relaxation, 0.08 eV is the correction for the cell's size, mostly for the ions' polarisation beyond it. The motion and its forces are only those within the cell. By the forces that set off that motion, the phonons' mean energy is 16 meV, and so the Huang–Rhys factor is 26. That makes the band 0.19 eV wide at half its height in the cold, and 0.34 eV at 300 K. The two states' parabolas cross 0.64 eV up, which is the classical barrier to capture without light. Any error in HSE06's gap passes into these energies. This capture is at the level (−1/−2), 1.42 eV above the valence-band top and 0.49 eV below the conduction-band bottom. That isn't among the levels above, since the state at a charge of −1 misses being stable by 0.12 eV where it comes nearest. In that state, with one unpaired electron and 49% of the atoms' spin on one Se, it has 3 Se at 2.44 to 2.86 Å and 1 Zn at 2.78 Å, where Cd had 4 Se at 2.59 to 2.64 Å (of which 1 Se is now 3.36 Å away), and lies 1.2 Å off the site. Stiff modes rule the phonons' mean energy, so the Huang–Rhys factor is a lower bound. In our tests in GaN, this method's emission peaks were 0.15 to 0.9 eV too low.", "That near the valence-band top, and at so high a charge, (+2/+1) may not lie in the gap at all, given the error of the correction for the cell's size.", "The level (+2/+1) lies inside r²SCAN's own valence band, and would leave the gap if it moved with that edge to HSE06's. The charge +1 is stable by only 0.11 eV, which is within this method's error, so it may not be stable at all. Only the nearest neighbours are listed, so longer bonds may be left out.", "The remaining notes are on the crystal's structure and ground state.", "Another structure of this formula, one from the Materials Project in space group I-4m2, lies 8 meV per atom below the crystal."], "on_the_method": {"known_error": "This sort of defect wasn't checked systematically, but donors' levels deeper than 0.1 eV were 0.4 eV from measured ones on average, and anion vacancies' 0.6 eV; formation energies were 0.5 eV off for Schottky and Frenkel pairs, nearly all in halides, and a like calculation of neutral oxygen vacancies was 0.8 eV off."}}, "run_times": {"this_property": ["Our DFT code, r²SCAN single point (10 atoms, 49 k-points): 9 s on 4 vCPUs (AMD EPYC).", "Our DFT code, HSE06 single point (10 atoms, 100 k-points): 84 s on 16 vCPUs (AMD EPYC).", "Our DFT code, r²SCAN single point with band energies (10 atoms, 100 k-points, bands at 4 k-points): 11 s on 4 vCPUs (AMD EPYC).", "Our DFT code, r²SCAN DFPT Γ-point phonons, permittivity and Born charges with their ground state (10 atoms, 121 k-points, further k-points of its own for the field's response): 79 s on 16 vCPUs (AMD EPYC).", "pydefect, finite-size charge corrections, 29 runs: 2 to 3 s each on 4 vCPUs, summing to 61 s.", "Its runs, timed or not, include those on the perfect crystal, and any on an element, but not those behind its hull of competing phases."]}}